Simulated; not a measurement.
{"formula": "CsPbI2Br", "space_group": "Pnma", "property": "relaxed structure and ground state", "method": {"name": "LDA", "program": "dft", "in_general": "The crystal is relaxed with density functional theory in a plane-wave PAW code, using LDA, the local density approximation, with spin. DFT starts from a learned potential's guess (PET-MAD or PET-OMat) where that lies near the starting structure, and from the starting structure too where the guess goes far. A few collinear magnetic orders are tried wherever a moment survives, and the relaxation keeps the starting symmetry unless such an order lowers it. All this is at 0 K, for perfectly ordered crystals, without zero-point energy, spin–orbit coupling, a Hubbard U or long-range dispersion forces.", "caveats": ["Spin–orbit coupling, which is left out, may narrow this gap. In our tests on 186 insulators with lead, pooled over methods from PBE and r²SCAN to hybrids and G₀W₀, it took 0.3 eV off the gap in the median, and up to 1.4.", "Its PAW files were made for PBE, and in tests two programs' LDA formation energies typically differed by 0.01 eV per atom, and by 0.02 in oxides.", "The real perovskite has I and Br mixed. This is an ordered model of it."]}, "values": {"volume_Å3_per_atom": 41.41, "density_g_per_cm3": 5.4, "formation_energy_eV_per_atom": -1.088, "band_gap_eV": 1.6, "least_direct_gap_eV": 1.6, "magnetic_order": "none"}, "structure": {"cell": {"a": 8.841, "b": 11.345, "c": 8.257}, "sites": [["Cs", "4c", 0.0892, 0.25, 0.4994], ["Pb", "4a", 0, 0, 0], ["I", "8d", 0.1985, 0.5505, 0.691], ["Br", "4c", 0.478, 0.25, 0.5933]], "relaxed_in": "LDA", "starting_structure": "a guess, made by putting Br on a third of the I sites of the black orthorhombic CsPbI3 from the Crystallography Open Database", "before_relaxation": {"space_group": "Pnma", "cell": {"a": 8.708, "b": 12.264, "c": 8.427}, "sites": [["Cs", "4c", 0.0616, 0.25, 0.4799], ["Pb", "4a", 0, 0, 0], ["I", "8d", 0.1987, 0.5327, 0.6955], ["Br", "4c", 0.497, 0.25, 0.5646]]}}, "notes_on_the_results": {"notes": ["Relaxed CsPbI₂Br: space group Pnma, 20 atoms in the primitive cell, 41.41 Å³ per atom, 5.40 g/cm³", "Neighbours: Cs has 2 Br at 3.50 and 3.52 Å and 6 I (2 at 3.75, 2 at 3.88 and 2 at 3.89 Å). Pb has 2 Br at 2.95 Å and 4 I at 3.15 Å [PbBr₂I₄ octahedron]. I has 2 Pb at 3.15 Å (148° apart) and 3 Cs (1 at 3.75, 1 at 3.88 and 1 at 3.89 Å). Br has 2 Pb at 2.95 Å (149° apart) and 2 Cs at 3.50 and 3.52 Å.", "DFT ends in this structure both from the starting structure and from a learned potential's guess.", "Formation energy: −1.088 eV per atom, from bcc Cs (space group Im-3m), fcc Pb (space group Fm-3m), solid I₂ (space group Cmce) and solid Br₂ (space group Cmce).", "Magnetism: no moments survive from a start with parallel spins.", "Band gap (LDA): 1.60 eV, direct, at Γ. Spin–orbit coupling, which is left out, may narrow this gap. In our tests on 186 insulators with lead, pooled over methods from PBE and r²SCAN to hybrids and G₀W₀, it took 0.3 eV off the gap in the median, and up to 1.4."]}, "run_times": {"this_calculation": ["The learned potential PET-MAD, first guess at the structure, which DFT may not use (20 atoms): 11 s on 4 vCPUs (AMD EPYC).", "LDA single point, 2 runs (20 atoms, 18 k-points, spin-polarised): 34 to 35 s each on 4 vCPUs (AMD EPYC).", "LDA relaxation, 2 runs (20 atoms): 12 s (54 k-points, 4 steps) and 31 s (18 k-points, 7 steps) on 16 vCPUs.", "LDA relaxation, 2 runs (20 atoms, 8 k-points): 11 s (2 steps) and 21 s (5 steps) on 4 vCPUs (AMD EPYC).", "LDA single point with band energies (20 atoms, 18 k-points, bands at 47 k-points): 13 s on 16 vCPUs (AMD EPYC).", "LDA single point with band energies (20 atoms, 18 k-points, bands at 4 k-points): 16 s on 4 vCPUs (AMD EPYC).", "Together these used 23 vCPU-minutes."]}}